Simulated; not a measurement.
{"formula": "Ti4SnPN2", "space_group": "P-6m2", "property": "plasma frequency and Fermi velocity", "method": {"name": "r²SCAN", "program": "The DFT code and BoltzTraP2 26.3.1", "known_error": "In our tests on 28 metals, its plasma frequencies missed the measured ones by 13% in the median and were mostly too high, most of all in the magnets Fe and FeSn, at 1.7 and 2.6 times the measured."}, "notes": ["BoltzTraP2 interpolated the bands from 192 irreducible k-points. The sums over the Fermi surface are at 300 K, without spin–orbit coupling. The plasma frequency is Drude's, unscreened. All electrons are taken to have one mean free path λ, which isn't calculated. Correlations that make electrons heavier are left out."], "structure": {"cell": {"a": 3.138, "c": 12.43}, "sites": [["Ti", "2g", 0, 0, 0.3631], ["Ti", "2h", "1/3", "2/3", 0.1853], ["Sn", "1a", 0, 0, 0], ["P", "1d", "1/3", "2/3", 0.5], ["N", "2i", "2/3", "1/3", 0.2712]], "relaxed_in": "r²SCAN", "starting_structure": "a calculated one from the Open Quantum Materials Database"}, "values": {"plasma_frequency_eV": 3.82, "rms_fermi_velocity_1e5_m_per_s": 3.71, "resistivity_times_mean_free_path_1e-16_ohm_m2": 14.9, "lowest_plasma_frequency_eV": 2.31, "highest_plasma_frequency_eV": 4.38, "resistivity_times_mean_free_path_along_best_axis_1e-16_ohm_m2": 11.6, "resistivity_times_mean_free_path_along_worst_axis_1e-16_ohm_m2": 35.8}, "ground_state": {"method": "r²SCAN", "program": "dft", "energy_above_hull_meV_per_atom": 86, "magnetic_order": "none"}, "notes_on_the_results": {"notes": ["The plasma frequency is 4.38 eV in the ab plane and 2.31 along c, with a root mean square of 3.82. On their own k-mesh, these sums have 0.54 states per eV and atom at the Fermi level.", "The resistivity times λ is 11.6 × 10⁻¹⁶ Ω m² in the ab plane and 35.8 along c, with a harmonic mean of 14.9."]}, "run_times": {"this_property": ["r²SCAN single point with band energies, 2 runs (8 atoms, 588 k-points): 14 s (bands at 81 k-points) and 22 s (bands at 192 k-points) on 4 vCPUs (AMD EPYC).", "r²SCAN single point with band energies (8 atoms, 588 k-points, bands at 320 k-points): 13 s on 16 vCPUs (AMD EPYC).", "BoltzTraP2, band interpolation and Boltzmann transport, 2 runs (8 atoms, 8 bands): 6 s (81 irreducible k-points) and 6 s (192 irreducible k-points) on 4 vCPUs (AMD EPYC).", "Together these used 6.7 vCPU-minutes."]}}